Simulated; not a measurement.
{"formula": "Na2W2O7", "space_group": "Cmc2_1", "property": "surface energy and band edges", "of": {"face": "(0 1 0)", "termination": "Na, with O at 0.13 Å beneath it as cut"}, "method": {"name": "r²SCAN on a slab, with HSE06 for the band edges that are marked so", "program": "dft", "known_error": "In our tests on ten faces, ionisation energies were on average 0.4 eV off in HSE06 and 0.8 in r²SCAN, and up to 1.1 and 1.7 too low (MgO), and seven faces' affinities 0.3 and 0.4 eV off on average, and up to 0.9 and 1.2; the surface energy is untested."}, "notes": ["The cut breaks 19.3 Na–O (2.38 to 2.79 Å) bonds per nm², for the two new faces together.", "The slab is bare and stoichiometric. A learned potential (PET-OMat) chose its cut and starting positions, from which r²SCAN relaxed it, with its middle held. A reconstruction may have been missed.", "The values leave out spin–orbit coupling.", "The remaining notes are on the crystal's structure and ground state.", "A real form can lie above another if it is made at high pressure or temperature. DFT can also misrank two forms, as r²SCAN puts rutile above anatase, and hcp Co above bcc.", "The gap in r²SCAN is typically 20 to 30% too narrow, by our tests."], "structure": {"cell": {"a": 3.797, "b": 26.664, "c": 5.458}, "sites": [["Na", "4a", 0, 0.0505, 0], ["Na", "4a", 0, 0.2149, 0.4523], ["W", "4a", 0, 0.3405, 0.478], ["W", "4a", 0, 0.4447, 1.0033], ["O", "4a", 0, 0.0476, 0.526], ["O", "4a", 0, 0.147, 1.0024], ["O", "4a", 0, 0.29, 0.6891], ["O", "4a", 0, 0.3064, 0.206], ["O", "4a", 0, 0.3915, 0.809], ["O", "4a", 0, 0.4101, 0.3057], ["O", "4a", 0, 0.4911, 0.7428]], "relaxed_in": "r²SCAN", "starting_structure": "a calculated one from the Materials Project", "slab": {"atoms": 44, "thickness_A": 26.7, "surface_cell": {"a": 3.8, "b": 5.46, "gamma": 90.0}}}, "values": {"surface_energy_J_per_m2": 0.24, "ionisation_energy_eV": 6.68, "electron_affinity_eV": 4.03, "ionisation_energy_hse06_eV": 7.48, "electron_affinity_hse06_eV": 3.89, "gap_at_face_eV": 2.65, "tensile_surface_stress_averaged_over_directions_N_per_m": -0.2, "outer_atoms_move_out_from_slab_middle_A": {"Na": -0.37}}, "ground_state": {"method": "r²SCAN", "program": "dft", "energy_above_hull_meV_per_atom": 9, "magnetic_order": "none"}, "notes_on_the_results": {"notes": ["The remaining notes are on the crystal's structure and ground state.", "The crystal lies 9 meV per atom above another structure of this formula, a measured one (COD 2106575) in space group Cmce."]}, "run_times": {"this_property": ["The learned potential PET-OMat, first guess at the structure, which DFT may not use (22 atoms): 11 s on 4 vCPUs (AMD EPYC).", "The learned potential PET-OMat, screening and relaxations of candidate slabs, 2 runs: 7.1 min (at most 200 atoms, 2 faces) and 8.1 min (at most 128 atoms, 12 faces) on 16 vCPUs (AMD EPYC).", "r²SCAN relaxation in a fixed cell (22 atoms, 15 k-points, cell with vacuum, 6 steps): 34 s on 4 vCPUs (AMD EPYC 7R13).", "r²SCAN relaxation in a fixed cell (44 atoms, 15 k-points, cell with vacuum, 6 steps): 18 s on 16 vCPUs (AMD EPYC).", "r²SCAN single point, 3 runs (22 atoms): from 14 s (12 k-points, cell with vacuum) to 38 s (48 k-points) on 4 vCPUs, summing to 74 s.", "r²SCAN single point (44 atoms, 24 k-points, cell with vacuum): 16 s on 16 vCPUs (AMD EPYC).", "r²SCAN single point with band energies (44 atoms, 24 k-points, bands at 33 k-points, cell with vacuum): 29 s on 16 vCPUs (AMD EPYC).", "r²SCAN single point with band energies, 2 runs (22 atoms, bands at 1 k-point): 14 s (60 k-points) and 14 s (48 k-points) on 4 vCPUs (AMD EPYC).", "HSE06 single point with band energies (22 atoms, 60 k-points, bands at 2 k-points): 47 s on 16 vCPUs (AMD EPYC).", "HSE06 single point (22 atoms, 12 k-points, cell with vacuum): 22 s on 16 vCPUs (AMD EPYC).", "Together these used 4.8 vCPU-hours."]}}